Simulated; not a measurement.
{"formula": "HfTaB4", "space_group": "P6/mmm", "property": "Bader charges", "method": {"name": "r²SCAN, with Bader's analysis of the density", "program": "our DFT code", "known_error": "In our tests on over 100 crystals, our DFT code's and VASP's mean charges of an element differed by 0.01 e in the median, and by about 0.3 e at most, in perchlorates, where our DFT code's match a calculation with all the electrons."}, "notes": ["A Bader charge is not an oxidation state: in a salt it's usually smaller, and in an alloy it also counts how the atoms share the space.", "Our own script averages the atoms' charges, and gives any maximum of the density on a bond between two like atoms of a non-metal or metalloid to those atoms.", "Electrons between the atoms, as in an electride, count as an atom's unless the density has a maximum there.", "The values leave out spin–orbit coupling."], "values": {"mean_charges_e": {"Hf": 1.66, "Ta": 1.54, "B": -0.8}, "mean_basin_volumes_Å3": {"Hf": 11.3, "Ta": 11.5, "B": 8.5}}, "structure": {"cell": {"a": 3.113, "c": 6.767}, "sites": [["Hf", "1a", 0, 0, 0], ["Ta", "1b", 0, 0, 0.5], ["B", "4h", "1/3", "2/3", 0.2558]], "relaxed_in": "r²SCAN", "starting_structure": "a calculated one from the Materials Project"}, "ground_state": {"method": "r²SCAN", "program": "our DFT code", "energy_above_hull_meV_per_atom": 21, "magnetic_order": "none"}, "run_times": {"this_property": ["Our DFT code, r²SCAN single point with Bader charges (6 atoms, 2,048 k-points): 23 s on 4 vCPUs (AMD EPYC)."]}}